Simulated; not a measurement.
{"formula": "Sc4TaCo5", "space_group": "P4/mmm", "property": "electric field gradients and quadrupole couplings", "method": {"name": "r²SCAN", "program": "dft", "known_error": "In our tests on 74 crystals, none a known magnet or with a U, 83 quadrupole couplings lay typically 10% from the measured ones, but small ones can be far off, and in four salts with nearly degenerate d orbitals Fe's Mössbauer splittings were mostly 1.6 to 3 times too large."}, "notes": ["The gradients are for atoms at rest. Vzz is the tensor's principal value of largest size. A coupling is the size of eQVzz/h, for the isotope's tabulated quadrupole moment Q (Stone, IAEA, INDC(NDS)-0833, 2021). A site's number counts its element's sites in the structure's order.", "Spin–orbit coupling is left out, which can move the gradients at and beside Ta. In our tests it moved some heavy elements' by next to nothing, and Bi's in Bi₂Se₃ by over half.", "The gradients are those of the magnetic state, whose order, uneven filling of the orbitals or slight distortion can give a site a gradient or an asymmetry that the structure's symmetry forbids. Where it makes a site's atoms differ, the largest is given. An NQR line leaves out the hyperfine field of that order, which would split it.", "The remaining notes are on the crystal's structure and ground state.", "r²SCAN puts the magnetic metals Cr, Fe and Co too low in energy beside many of their compounds, so one that has been made can seem unstable, most of all where that element is among its competing phases.", "r²SCAN can give a metal moments that are too large, or that the real one lacks, and can choose the wrong order."], "caution": "Some of these results are doubtful; see the notes after them.", "structure": {"cell": {"a": 3.119, "c": 15.793}, "sites": [["Sc", "2g", 0, 0, 0.2017], ["Sc", "2g", 0, 0, 0.4004], ["Ta", "1a", 0, 0, 0], ["Co", "1d", 0.5, 0.5, 0.5], ["Co", "2h", 0.5, 0.5, 0.0881], ["Co", "2h", 0.5, 0.5, 0.2979]], "relaxed_in": "r²SCAN", "starting_structure": "a calculated one from the Alexandria database"}, "values": {"sites": {"Sc1": {"Vzz_1e21_V_per_m2": -0.88, "asymmetry": 0.0, "Vzz_axis": "along c", "isotope": "45Sc", "quadrupole_coupling_size_MHz": 4.69, "highest_NQR_line_MHz": 1.0}, "Sc2": {"Vzz_1e21_V_per_m2": -0.51, "asymmetry": 0.0, "Vzz_axis": "along c", "isotope": "45Sc", "quadrupole_coupling_size_MHz": 2.72, "highest_NQR_line_MHz": 0.584}, "Ta": {"Vzz_1e21_V_per_m2": 15.3, "asymmetry": 0.0, "isotope": "181Ta", "quadrupole_coupling_size_MHz": 1176, "highest_NQR_line_MHz": 252}, "Co1": {"Vzz_1e21_V_per_m2": 1.01, "asymmetry": 0.0, "isotope": "59Co", "quadrupole_coupling_size_MHz": 10.3, "highest_NQR_line_MHz": 2.2}, "Co2": {"Vzz_1e21_V_per_m2": -2.77, "asymmetry": 0.0, "isotope": "59Co", "quadrupole_coupling_size_MHz": 28.2, "highest_NQR_line_MHz": 6.04}, "Co3": {"Vzz_1e21_V_per_m2": 1.45, "asymmetry": 0.0, "isotope": "59Co", "quadrupole_coupling_size_MHz": 14.7, "highest_NQR_line_MHz": 3.15}}}, "ground_state": {"method": "r²SCAN", "program": "dft", "energy_above_hull_meV_per_atom": 16, "magnetic_order": "antiferromagnetic", "kind_of_order_is_decided_in_this_method": false}, "notes_on_the_results": {"notes": ["At Ta, Co1, Co2 and Co3, a coarser mesh of k-points may change the gradient by up to a quarter, or by 0.04 × 10²¹ V/m² where it is small.", "The remaining notes are on the crystal's structure and ground state.", "The magnetic order is undecided, since the lowest states are too close to rank with confidence."]}, "run_times": {"this_property": ["r²SCAN single point with electric field gradients, 2 runs (20 atoms, spin-polarised): 49 s (288 k-points) and 81 s (648 k-points) on 16 vCPUs (AMD EPYC)."]}}